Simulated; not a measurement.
{"material": "P4/mmm MnAl(201) on P-3m1 Ta₂C(0001)", "family": "joints between two conductors", "design": {"substrate": "Ta2C", "film": "MnAl", "fit": 1}, "method": "One abrupt interface between two stoichiometric slabs in vacuum, at 0 K, with the film strained to the substrate. Indices are on the axes of each space group's standard setting. Each crystal was relaxed beforehand in r²SCAN+rVV10 in VASP. The learned potential PET-MAD ranked its faces and endings, and with D3 chose the arrangement, and but for magnetic metals and some other magnets set the film's thinning and inner displacements and each slab's far face, which DFT holds as they are. r²SCAN+rVV10 in our DFT code (PAW, 480 eV, dipole correction) relaxed up to 6 Å on each side of the interface, and the same atoms of each slab alone, for up to three pairs of endings. The values are those of the pair with the highest work of separation less the cost of its two cuts, which is the potential's less what the bare slabs gain in DFT.", "check_against_measurements": {"summary": "The works were compared with published values for 30 pairs. The 6 pairs of solid elements, whose values rest on estimated surface energies, were 0.27 J/m² off (root mean square), but the 24 of a metal on a carbide, nitride or boride, mostly measured as liquid drops and then raised by 28% (the median by which the solid metals' calculated surface energies exceed their liquids' measured surface tensions), were 1.3 J/m² too high on average, and their differences hardly beat predicting none (1.15 against 1.26 J/m²). The work functions of 41 faces, nearly all of elements, were 0.31 eV off, and 0.11 eV too low on average. Works between other compounds, and the distance, are unchecked. About a fifth of the library was added after this comparison: most of its magnets, ordered alloys and semimetals, every crystal of over 24 atoms, and those with Pr, Nd or a noble gas.", "properties": {"work of separation": {"bar": "missed, with an error in a change of 1.18 J/m², against a bar of 0.45 and 1.44 for predicting no change", "least_change_taken_as_resolved": "1.45 J/m²"}, "contact potential": {"bar": "missed, with an error in a change of 0.41 eV, against a bar of 0.30 and 0.82 for predicting no change", "least_change_taken_as_resolved": "0.45 eV"}}}, "warnings": ["r²SCAN often makes a magnetic metal's moments too large, as it may MnAl's.", "Nothing tests whether the two crystals would react, or whether this interface could be grown. Other faces, endings or oxygen contents can give very different values."], "substrate": {"formula": "Ta2C", "space_group": "P-3m1", "lattice_lengths_A": [3.103, 3.103, 4.935], "face": "(0001)", "cells_in_the_ending": 1, "outer_planes_before_relaxing": "Ta, C at 1.3 Å, Ta at 2.5 Å", "bare_work_function_eV": 5.05}, "film": {"formula": "MnAl", "space_group": "P4/mmm", "lattice_lengths_A": [2.79, 2.79, 3.52], "face": "(201)", "cells_in_the_ending": 1, "outer_planes_before_relaxing": "Mn, Al at 0.6 Å, Mn at 1.3 Å, Al at 1.9 Å", "note": "The lattice lengths are the unstrained crystal's, and the bare levels the strained film's.", "bare_work_function_eV": 4.29}, "fit": "2 cells of MnAl(201) on 5 of Ta₂C(0001), with [010] along [1-100], in 41.7 Å² and 81 atoms; the film is strained by +2.4% and −3.7% in the plane and +0.7% along its normal", "values": {"work_of_separation_J_per_m2": 4.06, "shortest_distance_across_A": 2.59, "contact_potential_eV": -0.76}, "standard_errors": {"work_of_separation_J_per_m2": 0.01, "contact_potential_eV": 0.04, "shortest_distance_across_A": 0.01}, "definitions": {"work_of_separation_J_per_m2": "The energy to part the interface into two relaxed slabs, with the film still strained.", "shortest_distance_across_A": "The shortest distance between an atom of the substrate and one of the film.", "contact_potential_eV": "The film's work function less the substrate's, on the bare faces that join.", "standard_errors": "Rough allowances for tied endings, a field in a slab, charge in r²SCAN's bands or a semimetal's gap on the k-mesh. They aren't statistical, and leave out the method's own error."}, "search": ["the learned potential PET-MAD, with D3's dispersion, relaxed 32 placings of 2 pairs of endings, and has a work of separation of 4.78 J/m² for this one", "Ta₂C ends, before relaxing and in one cell of its face, in Ta, C at 1.3 Å, Ta at 2.5 Å", "MnAl ends, before relaxing and in one cell of its face, in Mn, Al at 0.6 Å, Mn at 1.3 Å, Al at 1.9 Å", "MnAl's (201) is (221) on the fcc-like axes that are often used for it", "the potential has no spin, and was given Cr in place of Mn", "in the search, magnetic MnAl kept its bulk's structure throughout"], "other_endings": ["in the same DFT with MnAl ending in Al, Mn at 0.6 Å, Al at 1.3 Å, Mn at 1.9 Å, which ranks 0.01 J/m² behind: contact potential −0.68 eV and work of separation 4.05 J/m² (its joined cell's furthest atom, of Al, moved 0.64 Å)", "another pair of endings ties with the first, in this ranking or in the potential's alone, so its values could have come first"], "bonding": "shortest distance across 2.59 Å (Mn–Ta, the film's atom first); contacts within 1.17 times their covalent radii and 0.7 Å of both atoms' shortest: Mn–Ta 24.0 per nm² at 2.59–3.27 Å, Al–Ta 7.2 per nm² at 2.67–2.89 Å", "magnetism": ["bulk MnAl is antiferromagnetic, with 3.1 µB on Mn, which came lowest from 6 collinear starts in VASP's r²SCAN before it was relaxed, by 30 meV for each magnetic atom; longer and non-collinear orders weren't tried, and the real crystal's may differ", "in our DFT code's spheres, which differ from VASP's, its magnetic atoms nearest the interface have 2.9 to 3.7 µB on Mn, against 3.7 to 3.9 µB on Mn at the bare face; inside the slab they have 3.2 µB on Mn", "MnAl's cells are counted as magnetic ones, and its slab's moments needn't cancel", "with spins started as in the bulk, the joined cell has 3.9 µB, and its parts 8.3"], "moments_of_the_structures_atoms_bohr_magnetons": [-0.09, 0.0, 0.01, -0.0, 0.0, 0.0, 0.0, 0.0, 0.08, -0.09, 0.0, 0.01, -0.01, 0.0, -0.0, -0.0, -0.0, -0.03, -0.09, 0.0, 0.01, -0.0, 0.0, -0.0, -0.0, -0.01, 0.08, -0.09, 0.0, 0.01, -0.0, 0.0, 0.0, 0.0, 0.01, -0.13, -0.09, 0.0, 0.01, -0.0, 0.0, 0.0, -0.0, 0.01, -0.11, -0.01, 3.65, -0.02, -3.24, -0.01, 3.14, 0.0, -3.13, -0.01, 3.19, -0.0, -3.02, -0.0, 3.06, 0.02, -3.69, -0.04, 2.88, -0.01, 3.65, -0.03, -3.24, -0.01, 3.14, -0.0, -3.13, -0.01, 3.19, -0.0, -3.01, -0.02, 3.03, -0.01, -3.69, -0.05, 2.93], "structure": {"cell_A": [[0.0, 5.374, 0.0], [-7.757, -2.687, 0.0], [0.0, 0.0, 38.4]], "symbols": "Ta C Ta Ta C Ta Ta C Ta Ta C Ta Ta C Ta Ta C Ta Ta C Ta Ta C Ta Ta C Ta Ta C Ta Ta C Ta Ta C Ta Ta C Ta Ta C Ta Ta C Ta Al Mn Al Mn Al Mn Al Mn Al Mn Al Mn Al Mn Al Mn Al Mn Al Mn Al Mn Al Mn Al Mn Al Mn Al Mn Al Mn Al Mn Al Mn", "substrate_atoms": 45, "positions_from_the_learned_potential_A": [[-4.65, 0.9, 6.54], [-6.2, 0.0, 7.81], [-6.2, 1.8, 9.05], [-4.65, 0.9, 11.47], [-6.21, -0.0, 12.72], [-6.21, 1.79, 13.97], [-4.67, 0.93, 16.44], [-6.15, 0.03, 17.69], [-6.27, 1.8, 19.06], [-1.55, 0.9, 6.54], [-3.1, 0.0, 7.81], [-3.1, 1.8, 9.05], [-1.55, 0.9, 11.47], [-3.1, -0.0, 12.72], [-3.1, 1.79, 13.97], [-1.57, 0.87, 16.34], [-3.14, 0.01, 17.66], [-3.07, 1.79, 18.87], [-3.1, 3.59, 6.54], [-4.65, 2.69, 7.81], [-4.65, -0.89, 9.05], [-3.1, 3.58, 11.47], [-4.65, 2.69, 12.72], [-4.65, -0.9, 13.97], [-3.14, 3.59, 16.4], [-4.67, 2.7, 17.75], [-4.66, -0.87, 19.0], [-6.2, -1.79, 6.54], [-7.75, -2.68, 7.81], [-7.75, -0.89, 9.05], [-6.21, -1.79, 11.47], [0.0, 0.0, 12.72], [0.0, 1.79, 13.97], [-6.17, -1.8, 16.42], [-7.73, 2.65, 17.58], [-0.01, 1.81, 18.75], [-7.76, 0.9, 6.54], [-1.55, 2.69, 7.81], [-1.55, 4.48, 9.05], [-7.76, 0.9, 11.47], [-1.55, 2.69, 12.72], [-1.55, 4.48, 13.97], [-7.73, 0.88, 16.36], [-1.57, 2.67, 17.56], [-1.54, 4.48, 18.8], [-7.03, -0.82, 31.86], [-4.82, 0.52, 31.21], [-2.62, -0.82, 30.55], [-0.42, 3.21, 29.9], [-5.97, -0.82, 29.25], [-3.77, 0.52, 28.59], [-1.57, 4.55, 27.94], [-7.12, 0.52, 27.29], [-4.92, -0.82, 26.63], [-2.72, 0.52, 25.98], [-0.51, 1.87, 25.33], [-6.07, 0.52, 24.67], [-3.87, -0.82, 24.02], [-1.66, 0.52, 23.37], [-7.22, -0.82, 22.72], [-5.02, 0.52, 22.06], [-2.81, -0.82, 21.41], [-0.61, 3.21, 20.76], [-7.03, 1.87, 31.86], [-4.82, 3.21, 31.21], [-2.62, 1.87, 30.55], [-0.42, 0.52, 29.9], [-5.97, 1.87, 29.25], [-3.77, 3.21, 28.59], [-1.57, 1.87, 27.94], [-7.12, -2.16, 27.29], [-4.92, 1.87, 26.63], [-2.72, 3.21, 25.98], [-0.51, 4.55, 25.33], [-6.07, 3.21, 24.67], [-3.87, 1.87, 24.02], [-1.66, 3.21, 23.37], [-7.22, 1.87, 22.72], [-5.02, 3.21, 22.06], [-2.81, 1.87, 21.41], [-0.61, 0.52, 20.76]], "relaxed_positions_A": [[-4.65, 0.9, 6.54], [-6.2, 0.0, 7.81], [-6.2, 1.8, 9.05], [-4.65, 0.9, 11.47], [-6.21, 0.0, 12.72], [-6.21, 1.79, 13.97], [-4.66, 0.91, 16.44], [-6.19, 0.02, 17.66], [-6.25, 1.81, 18.98], [-1.55, 0.9, 6.54], [-3.1, 0.0, 7.81], [-3.1, 1.8, 9.05], [-1.55, 0.9, 11.47], [-3.1, 0.0, 12.72], [-3.1, 1.79, 13.97], [-1.56, 0.9, 16.4], [-3.11, 0.02, 17.65], [-3.11, 1.8, 18.98], [-3.1, 3.59, 6.54], [-4.65, 2.69, 7.81], [-4.65, -0.89, 9.05], [-3.1, 3.58, 11.47], [-4.65, 2.69, 12.72], [-4.65, -0.9, 13.97], [-3.12, 3.58, 16.42], [-4.66, 2.69, 17.7], [-4.65, -0.88, 18.91], [-6.2, -1.79, 6.54], [-7.75, -2.68, 7.81], [-7.75, -0.89, 9.05], [-6.21, -1.79, 11.47], [0.0, 0.0, 12.72], [0.0, 1.79, 13.97], [-6.19, -1.8, 16.42], [-7.75, 2.68, 17.61], [0.02, 1.8, 18.87], [-7.76, 0.9, 6.54], [-1.55, 2.69, 7.81], [-1.55, 4.48, 9.05], [-7.76, 0.9, 11.47], [-1.55, 2.69, 12.72], [-1.55, 4.48, 13.97], [-7.75, 0.89, 16.4], [-1.56, 2.67, 17.64], [-1.53, 4.48, 18.83], [-7.04, -0.85, 31.87], [-4.83, 0.49, 31.22], [-2.63, -0.85, 30.57], [-0.43, 3.18, 29.91], [-5.98, -0.85, 29.26], [-3.78, 0.49, 28.61], [-1.58, 4.52, 27.95], [-7.13, 0.49, 27.3], [-4.93, -0.85, 26.65], [-2.8, 0.49, 25.94], [-0.56, 1.84, 25.37], [-6.13, 0.49, 24.77], [-4.08, -0.85, 23.78], [-1.73, 0.48, 23.45], [-7.22, -0.84, 22.84], [-5.27, 0.53, 21.32], [-2.93, -0.85, 21.23], [-0.62, 3.21, 20.98], [-7.04, 1.83, 31.87], [-4.83, 3.18, 31.22], [-2.63, 1.83, 30.57], [-0.43, 0.49, 29.91], [-5.98, 1.83, 29.26], [-3.78, 3.18, 28.61], [-1.58, 1.83, 27.95], [-7.13, -2.2, 27.3], [-4.93, 1.83, 26.65], [-2.8, 3.19, 25.93], [-0.55, 4.53, 25.38], [-6.12, 3.19, 24.77], [-4.04, 1.84, 23.96], [-1.72, 3.21, 23.44], [-7.18, 1.85, 22.83], [-5.34, 3.2, 21.32], [-2.81, 1.85, 21.63], [-0.68, 0.48, 20.99]], "largest_force_eV_per_A": 0.078}, "notes_on_the_results": {"warnings": ["The MnAl that is made as a ferromagnet has extra Mn (Fang et al., Sci. Rep. 8, 2525), which this crystal lacks."]}, "run_times": ["structure search with the learned potential PET-MAD and D3 (81 atoms): 116 s on 16 vCPUs (AMD EPYC).", "r²SCAN+rVV10 relaxation of a slab in our DFT code, 5 runs (36 to 81 atoms): 48 to 4,069 s each on 16 vCPUs (AMD EPYC, Intel Xeon).", "r²SCAN+rVV10 single point of a slab in our DFT code, 5 runs (36 to 81 atoms): 25 to 1,066 s each on 16 vCPUs (AMD EPYC, Intel Xeon)."]}